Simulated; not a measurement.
{"formula": "Fr2NaSb", "space_group": "P6_3/mmc", "property": "Mössbauer parameters", "of": {"nucleus": "121Sb"}, "method": {"name": "r²SCAN+rVV10", "program": "dft", "known_error": "In our tests its isomer shifts missed 16 measured ones by 0.5 mm/s on average, and its quadrupole couplings missed 83 measured ones of various elements, three of them Sb's, by 10% in the median."}, "notes": ["The parameters are for atoms at rest. Velocities are for the γ ray of 37.13 keV. The coupling is eQVzz, for the ground level's tabulated quadrupole moment Q of −543 mb (Stone, IAEA, INDC(NDS)-0833, 2021).", "The isomer shift is against InSb, from the density at the nucleus by a straight line that is fitted to the measured shifts of 16 sites. In our tests that line put InSb itself at +0.47 mm/s, and not at zero. How well it ranks similar crystals hasn't been tested.", "Spin–orbit coupling is left out, which can move the gradients at and beside Sb. In our tests it moved some heavy elements' by next to nothing, and Bi's in Bi₂Se₃ by over half.", "The remaining notes are on the crystal's structure and ground state.", "Nearly all the compounds of Fr from which the hull is built are copies of like elements' compounds, so a missing competing phase is likelier than usual."], "caution": "The crystal's structure or ground state is in some doubt; see the notes after the results.", "values": {"sites": {"Sb": {"isomer_shift_mm_per_s": 0.7, "quadrupole_coupling_mm_per_s": 0.19, "Vzz_1e21_V_per_m2": -0.43, "asymmetry": 0, "Vzz_axis": "along c"}}}, "structure": {"cell": {"a": 5.767, "c": 13.078}, "sites": [["Fr", "4f", "1/3", "2/3", 0.5891], ["Na", "2b", 0, 0, 0.25], ["Sb", "2c", "1/3", "2/3", 0.25]], "relaxed_in": "r²SCAN+rVV10", "starting_structure": "a guess, made by putting other elements into another crystal's structure, with its cell estimated from like compounds, by learned potentials and a fit to DFT's volumes"}, "ground_state": {"method": "r²SCAN+rVV10", "program": "dft", "energy_above_hull_meV_per_atom": 0, "magnetic_order": "none"}, "notes_on_the_results": {"notes": ["By Löwdin's projections, Sb's valence shell holds 1.80 s and 4.70 p electrons, of which the p orbital along the axis of Vzz holds 1.59 electrons, and the two across it 1.56 each on average. These counts move charge from anions to cations, so they compare only between sites with like neighbours, and to about 0.03 electron. In our tests an imbalance of under 0.2 electron followed the gradient poorly. In a few test crystals an s electron was worth about −19 mm/s of shift, and a p electron +1.", "The remaining notes are on the crystal's structure and ground state.", "In r²SCAN+rVV10, a gap as narrow as this crystal's is often half the real one, or less."]}, "run_times": {"this_property": ["r²SCAN+rVV10 single point with electric field gradients (8 atoms, 147 k-points): 26 s on 4 vCPUs (Intel Xeon).", "r²SCAN+rVV10 single point (8 atoms, 147 k-points): 30 s on 4 vCPUs (Intel Xeon).", "Together these used 3.7 vCPU-minutes."]}}